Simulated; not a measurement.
{"formula": "V2P4S13", "space_group": "P-1", "property": "surface energy and band edges", "of": {"face": "(0 1 1)", "termination": "2 S, with 2 S at 0.25 Å and S at 0.40 Å beneath it as cut"}, "method": {"name": "r²SCAN+rVV10 on a slab, with HSE06 for the band edges that are marked so", "program": "dft", "known_error": "Magnets with a gap are untested, and on ten faces of other crystals ionisation energies were on average 0.8 eV too low in r²SCAN and 0.4 eV off in HSE06, and up to 1.7 and 1.1 too low."}, "notes": ["The slab was started in the crystal's magnetic order, and no other was tried at the face.", "The band edges are the crystal's own, and leave out the face's states in the gap.", "Layers, chains or molecules can stay where the learned potential left them, with forces under the limit, so the outer atoms' moves are unsure.", "The moments are sizes, for each element's outermost atoms, however deep those lie. Each is within a sphere whose radius is about 0.4 of its atom's shortest bond, so a change in that bond at the face changes the value by that alone.", "The cut breaks 1.7 P–S (2.13 Å) bonds per nm², for the two new faces together.", "The slab's atoms weren't shaken in DFT, so any distortion that orders the orbitals at the face may have been missed. In our tests with a U on six faces whose ions have a choice of orbitals, shaking lowered two surface energies, by 12 and 23%.", "The slab is bare and stoichiometric. A learned potential (PET-OMat) chose its cut and starting positions, from which r²SCAN+rVV10 relaxed it, with its middle held. A reconstruction may have been missed.", "The remaining notes are on the crystal's structure and ground state.", "Without a U, the gap in r²SCAN+rVV10 of a compound with moments on an open d shell can be several times too narrow.", "r²SCAN+rVV10 can choose the wrong magnetic order, or give one to a crystal that really has none."], "caution": "Some of these results are doubtful; see the notes after them.", "values": {"surface_energy_J_per_m2": 0.26, "ionisation_energy_eV": 5.97, "electron_affinity_eV": 5.16, "ionisation_energy_hse06_eV": 6.9, "electron_affinity_hse06_eV": 4.52, "gap_at_face_eV": 0.57, "empty_surface_states_below_conduction_bottom_eV": 0.24, "tensile_surface_stress_averaged_over_directions_N_per_m": 0.1, "outer_atoms_move_out_from_slab_middle_A": {"S": {"least": -0.16, "greatest": -0.06}}, "moment_within_spheres_of_topmost_atoms_μB": {"V": 1.15}, "their_moment_within_spheres_in_the_crystal_μB": {"V": 1.71}}, "structure": {"cell": {"a": 9.112, "b": 9.717, "c": 11.637, "alpha": 72.34, "beta": 69.34, "gamma": 69.78}, "sites": [["V", "2i", 0.1021, 0.0034, 0.1122], ["V", "2i", 0.3953, 0.4976, 0.3889], ["P", "2i", 0.0027, 0.257, 0.8937], ["P", "2i", 0.2594, 0.4286, 0.2228], ["P", "2i", 0.2761, 0.0659, 0.2523], ["P", "2i", 0.3744, 0.7677, 0.4789], ["S", "2i", 0.0263, 0.1788, 0.7432], ["S", "2i", 0.0363, 0.1344, 0.2849], ["S", "2i", 0.0747, 0.5069, 0.1284], ["S", "2i", 0.1547, 0.8464, 0.9587], ["S", "2i", 0.1739, 0.3904, 0.408], ["S", "2i", 0.1962, 0.7069, 0.456], ["S", "2i", 0.2062, 0.2066, 0.9434], ["S", "2i", 0.3591, 0.999, 0.4155], ["S", "2i", 0.3679, 0.9133, 0.1431], ["S", "2i", 0.3809, 0.7335, 0.6552], ["S", "2i", 0.4006, 0.2339, 0.1472], ["S", "2i", 0.4164, 0.5551, 0.1672], ["S", "2i", 0.4126, 0.3674, 0.612]], "relaxed_in": "r²SCAN+rVV10", "starting_structure": "a measured one from the Crystallography Open Database", "slab": {"atoms": 114, "thickness_A": 23.0, "surface_cell": {"a": 9.11, "b": 12.7, "gamma": 93.4}}}, "ground_state": {"method": "r²SCAN+rVV10", "program": "dft", "energy_above_hull_meV_per_atom": 0, "magnetic_order": "ferrimagnetic"}, "notes_on_the_results": {"notes": ["Another cut of this face, which the learned potential puts about as low or lower, wasn't calculated to the end or failed a check.", "The remaining notes are on the crystal's structure and ground state.", "Its opposed V moments are equal, as in an antiferromagnet, and it counts as ferrimagnetic only because no symmetry relates their sites."]}, "run_times": {"this_property": ["The learned potential PET-OMat, first guess at the structure, which DFT may not use (38 atoms): 18 s on 4 vCPUs (Intel Xeon).", "The learned potential PET-OMat, screening and relaxations of candidate slabs, 4 runs: from 87 s (at most 96 atoms, 1 face) to 11 min (at most 200 atoms, 6 faces) on 16 vCPUs (AMD EPYC), summing to 19 min.", "r²SCAN+rVV10 relaxation in a fixed cell, 10 runs (spin-polarised, cell with vacuum): from 2.2 min (114 atoms, 6 k-points, 2 steps) to 4.2 min (114 atoms, 9 k-points, 6 steps) on 16 vCPUs (AMD EPYC), summing to 34 min.", "r²SCAN+rVV10 single point, 18 runs (spin-polarised): from 32 s (76 atoms, 2 k-points, cell with vacuum) to 3.6 min (114 atoms, 12 k-points, cell with vacuum) on 16 vCPUs (AMD EPYC), summing to 34 min.", "r²SCAN+rVV10 single point with band energies, 7 runs (spin-polarised): from 17 s (38 atoms, 12 k-points, bands at 1 k-point) to 8.2 min (114 atoms, 12 k-points, bands at 14 k-points, cell with vacuum) on 16 vCPUs (AMD EPYC), summing to 33 min.", "HSE06 single point with band energies (38 atoms, 8 k-points, bands at 1 k-point, spin-polarised): 67 s on 32 vCPUs (AMD EPYC).", "HSE06 single point, 4 runs (76 atoms, spin-polarised, cell with vacuum): from 54 min (2 k-points) to 3.6 h (4 k-points) on 32 vCPUs (AMD EPYC), summing to 8.0 h.", "HSE06 single point, unfinished (76 atoms, 4 k-points, spin-polarised, cell with vacuum): 5.0 h on 32 vCPUs (AMD EPYC).", "Together these used 448 vCPU-hours.", "These runs were for 5 cuts of its faces together."]}}